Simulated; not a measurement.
{"formula": "AlSiAsSe", "space_group": "P3m1", "property": "band gap", "method": {"name": "HSE06, without phonons or spin–orbit coupling, but for the values that name the coupling", "program": "dft", "known_error": "In our tests on 150 semiconductors to which it gave 1 to 4 eV, HSE06 missed the measured gap by 0.3 eV on average, and was up to about 1 eV too narrow in ionic ones."}, "values": {"band_gap_eV": 1.51, "gap_type": "indirect", "valence_top_at": "A", "conduction_bottom_at": "L", "least_direct_gap_eV": 2.25, "least_direct_gap_at": "A", "band_gap_with_spin_orbit_eV": 1.5}, "structure": {"cell": {"a": 3.718, "c": 8.024}, "sites": [["Al", "1a", 0, 0, 0], ["Si", "1a", 0, 0, 0.3026], ["As", "1b", "1/3", "2/3", 0.4363], ["Se", "1c", "2/3", "1/3", 0.8591]], "relaxed_in": "r²SCAN+rVV10", "starting_structure": "a calculated one from the Alexandria database"}, "ground_state": {"method": "r²SCAN+rVV10", "program": "dft", "energy_above_hull_meV_per_atom": 90, "band_gap_eV": 1.13, "magnetic_order": "none"}, "notes_on_the_results": {"notes": ["The gap with spin–orbit coupling is HSE06's, less the 0.01 eV that the coupling takes from the gap in r²SCAN on this structure."]}, "run_times": {"this_property": ["HSE06 single point with band energies, 2 runs (4 atoms, 196 k-points): 12 s (bands at 1 k-point) and 17 s (bands at 2 k-points) on 16 vCPUs (AMD EPYC).", "r²SCAN single point, 2 runs (4 atoms): 5 s (108 k-points) and 9 s (500 k-points) on 4 vCPUs (AMD EPYC).", "r²SCAN single point with band energies, 3 runs (4 atoms, 108 k-points): from 5 s (bands at 36 k-points) to 8 s (bands at 100 k-points) on 4 vCPUs (AMD EPYC), summing to 18 s.", "r²SCAN+SOC single point with band energies (4 atoms, 108 k-points, with a search for the band edges over many further k-points): 8 s on 16 vCPUs (AMD EPYC).", "Together these used 12 vCPU-minutes.", "Of these, the runs added for a study of the band edges with spin–orbit coupling (methods run: r²SCAN, r²SCAN+SOC) used 4.3 vCPU-minutes.", "A calculation may also rest on runs that weren't added for it."]}}